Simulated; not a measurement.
{"formula": "C13H13FN2OS", "space_group": "P-1", "property": "relaxed structure and formation energy", "method": {"name": "r²SCAN+rVV10", "program": "dft", "known_error": "On molecular and organic crystals with hydrogen in our tests, none with a Hubbard U, it put 14 formation energies 0.1 eV per atom below their measured enthalpies, and made volumes 5% too small, on average. Its competing phases and elements may have used any of our builds. Put on one zero, their energies agreed within 0.13 meV per atom in nine of ten, but about one magnetic run in fifty ended in another state."}, "notes": ["The hull is built from a list of measured and predicted phases of these elements, in the same method. Most of those were relaxed by a learned potential and then loosely by DFT, which in a few left the potential's cell as it was.", "The formation energy leaves out zero-point energy, which matters with so much hydrogen, and in our tests those of compounds rich in N–H bonds lay 0.06 to 0.19 eV per atom below their measured enthalpies.", "The cohesive energy is relative to free atoms, and not to free molecules.", "An organic compound can lie far above the hull and still keep, since its bonds change only over high barriers.", "The groups are judged by their atoms' distances, and leave out bonds to metals.", "A label such as C1 counts that element's sites, in the structure's order.", "The formation energy is relative to graphite, H₂ molecules, O₂ molecules, N₂ molecules, orthorhombic S₈ and F₂ molecules.", "Our list of phases has no other structure of this formula, so none was compared.", "In a crystal of molecules, the gap in r²SCAN+rVV10 was typically 35 to 45% narrower than by G₀W₀ in our tests."], "structure": {"cell": {"a": 7.091, "b": 7.985, "c": 12.294, "alpha": 104.19, "beta": 92.52, "gamma": 107.24}, "sites": [["C", "2i", -0.0152, 0.206, 0.0585], ["C", "2i", 0.013, 0.0661, 0.6692], ["C", "2i", 0.0394, 0.8406, 0.8402], ["C", "2i", 0.0277, 0.6117, 0.2754], ["C", "2i", 0.0982, 0.1335, 0.347], ["C", "2i", 0.1082, 0.8155, 0.3014], ["C", "2i", 0.1252, 0.1801, 0.2346], ["C", "2i", 0.1766, 0.2721, 0.0336], ["C", "2i", 0.2017, 0.8045, 0.5832], ["C", "2i", 0.213, 0.1177, 0.6629], ["C", "2i", 0.3157, 0.2457, 0.2057], ["C", "2i", 0.3552, 0.3063, 0.69], ["C", "2i", 0.3431, 0.2919, 0.1042], ["H", "2i", 0.0639, 0.4352, 0.6622], ["H", "2i", 0.0644, 0.4439, 0.8067], ["H", "2i", 0.0739, 0.3799, 0.4515], ["H", "2i", 0.1408, 0.8112, 1.0014], ["H", "2i", 0.1524, 0.5585, 0.2709], ["H", "2i", 0.189, 0.894, 0.8198], ["H", "2i", 0.2461, 0.1667, 0.3925], ["H", "2i", 0.3374, 0.3721, 0.6237], ["H", "2i", 0.3323, 0.39, 0.769], ["H", "2i", 0.4544, 1.0241, 0.6361], ["H", "2i", 0.4434, 0.2611, 0.2638], ["H", "2i", 0.5073, 0.3024, 0.6964], ["H", "2i", 0.4898, 0.3431, 0.0799], ["O", "2i", 0.2871, 0.8867, 0.2955], ["N", "2i", 0.0057, 0.7547, 0.5832], ["N", "2i", 0.3027, 0.9854, 0.6291], ["S", "2i", 0.326, 0.6602, 0.528], ["F", "2i", 0.2026, 0.3175, 0.9349]], "relaxed_in": "r²SCAN+rVV10", "before_relaxation": {"source": "a measured one from the Crystallography Open Database", "space_group": "P-1", "cell": {"a": 7.178, "b": 8.11, "c": 12.49, "alpha": 103.53, "beta": 91.93, "gamma": 106.97}, "sites": [["C", "2i", 0.0034, 0.2138, 0.0611], ["C", "2i", 0.0088, 0.055, 0.6688], ["C", "2i", 0.0245, 0.8328, 0.8389], ["C", "2i", 0.0357, 0.6283, 0.274], ["C", "2i", 0.1032, 0.1414, 0.3474], ["C", "2i", 0.1152, 0.8271, 0.3037], ["C", "2i", 0.1337, 0.189, 0.2361], ["C", "2i", 0.1923, 0.2814, 0.0386], ["C", "2i", 0.1954, 0.7965, 0.586], ["C", "2i", 0.2039, 0.1043, 0.6631], ["C", "2i", 0.3225, 0.2573, 0.2092], ["C", "2i", 0.3467, 0.2885, 0.6852], ["C", "2i", 0.3513, 0.3036, 0.1095], ["H", "2i", 0.043, 0.4098, 0.6684], ["H", "2i", 0.0466, 0.4134, 0.7972], ["H", "2i", 0.072, 0.356, 0.446], ["H", "2i", 0.1049, 0.8007, 0.99], ["H", "2i", 0.1444, 0.5776, 0.2682], ["H", "2i", 0.154, 0.8803, 0.8216], ["H", "2i", 0.2348, 0.1664, 0.3882], ["H", "2i", 0.3098, 0.3512, 0.6338], ["H", "2i", 0.3449, 0.354, 0.7615], ["H", "2i", 0.413, 0.995, 0.63], ["H", "2i", 0.4322, 0.2724, 0.2594], ["H", "2i", 0.4788, 0.2804, 0.6746], ["H", "2i", 0.4801, 0.35, 0.0909], ["O", "2i", 0.2912, 0.8984, 0.3039], ["N", "2i", 0.0017, 0.7488, 0.5853], ["N", "2i", 0.2943, 0.9724, 0.6318], ["S", "2i", 0.3188, 0.6528, 0.5329], ["F", "2i", 0.2221, 0.328, 0.9413]]}}, "values": {"formation_energy_eV_per_atom": -0.174, "energy_above_hull_meV_per_atom": 215, "cohesive_energy_eV_per_atom": 4.92, "band_gap_eV": 2.78, "gap_is_direct": false, "least_direct_gap_eV": 2.82, "density_g_per_cm3": 1.37, "volume_Å3_per_atom": 10.31, "magnetic_order": "none", "covalent_groups_of_non_metals_per_formula_unit": {"C13H13FN2OS": 1}, "dimensions_of_bonding": 0, "is_polar": false, "nearest_neighbours_Å": {"H–N": 1.02, "C–H": 1.08, "C–O": 1.24, "C–N": 1.33, "C–F": 1.35, "C–C": 1.37, "C–S": 1.68}, "neighbours": {"C1, C3, C11 and C13": "1 H at 1.08 to 1.09 Å and 2 C at 1.38 to 1.40 Å (C–C–C 118 to 121°)", "C2 and C7": "3 C at 1.37 to 1.52 Å", "C4 and C12": "3 H at 1.08 to 1.09 Å and 1 C at 1.49 to 1.50 Å", "C5": "1 H at 1.09 Å, 1 N at 1.47 Å and 2 C at 1.51 and 1.52 Å", "C6": "1 O at 1.24 Å and 2 C at 1.45 and 1.50 Å", "C8": "1 F at 1.35 Å and 2 C at 1.38 Å", "C9": "2 N at 1.33 and 1.37 Å (116° apart) and 1 S at 1.68 Å", "C10": "2 C at 1.37 and 1.49 Å and 1 N at 1.38 Å", "H1, H2, H4, H5, H6, H7, H8, H9, H11, H12 and H13": "1 C at 1.08 to 1.09 Å", "H3": "1 N at 1.02 Å, facing 1 S at 2.35 Å (N–H···S 165°)", "H10": "1 N at 1.02 Å, facing 1 O at 1.84 Å (N–H···O 159°)", "O": "1 C at 1.24 Å", "N1 and N2": "1 H at 1.02 Å and 2 C at 1.33 to 1.47 Å (C–N–C 124°)", "S": "1 C at 1.68 Å", "F": "1 C at 1.35 Å"}, "lowest_mixture_of_other_formulas": [{"formula": "C", "share_of_atoms": 0.395}, {"formula": "NH4F", "space_group": "P-43m", "share_of_atoms": 0.194, "formation_energy_eV_per_atom": -0.962, "structure_is_from": "our own calculations"}, {"formula": "(NH4)2S", "space_group": "Fm-3m", "share_of_atoms": 0.133, "formation_energy_eV_per_atom": -0.377, "structure_is_from": "OQMD"}, {"formula": "CH4", "space_group": "I-43m", "share_of_atoms": 0.121, "formation_energy_eV_per_atom": -0.258, "structure_is_from": "the Materials Project"}, {"formula": "H2O", "space_group": "R-3", "share_of_atoms": 0.097, "formation_energy_eV_per_atom": -1.067, "structure_is_from": "the Materials Project"}, {"formula": "(NH4)2S5", "space_group": "P2_1/c", "share_of_atoms": 0.06, "formation_energy_eV_per_atom": -0.3, "structure_is_from": "the Materials Project"}], "energy_above_that_mixture_meV_per_atom": 215}, "measured": ["Measured at 123 K: a = 7.178 Å, b = 8.110 Å, c = 12.490 Å, α = 103.53°, β = 91.93° and γ = 106.97° (Anuradha et al., Acta Crystallographica E, 2012; COD 2236710). The relaxed volume is 4.9% smaller. In the measured cell, the relaxed fractional coordinates put every atom but H within 0.15 Å of its measured place, and every H within 0.33 Å. A measured place of H is often rough, above all where it was found with X-rays, which hardly see H and put it too near the atom that it is bonded to."], "notes_on_the_results": {"notes": ["DFT reaches this structure both by itself and after a learned potential has taken the relaxation's first steps. No distortion of lower symmetry was looked for, except any that an order of spins or orbitals brings, so the crystal may be unstable against one.", "The strongest bonds, judged by their lengths, form separate C₁₃H₁₃ON₂SF groups, and the shortest contact between those is H–O at 1.84 Å. Between atoms other than H it is O–N at 2.81 Å.", "The NH₄F in the mixture lies 11 meV per atom below a measured form, which is in space group P6_3mc (COD 2107259).", "No moments survive from a start with parallel spins.", "The band gap is indirect, from a point near k = (0.22, −0.42, 0.11) to a point near k = (0.01, −0.13, 0.38). The least direct gap lies at a point near k = (0, 0.3, 0). Here k is in the reciprocal axes of the conventional cell."]}, "run_times": {"relaxation_and_ground_state": ["The learned potential PET-MAD, first guess at the structure, which DFT may not use (62 atoms): 51 s on 4 vCPUs (AMD EPYC).", "r²SCAN+rVV10 single point, 2 runs (62 atoms, 18 k-points, spin-polarised): 13 to 18 s each on 16 vCPUs.", "r²SCAN+rVV10 relaxation, 3 runs (62 atoms): from 34 s (18 k-points, 16 steps) to 43 s (12 k-points, 15 steps) on 16 vCPUs, summing to 1.9 min.", "r²SCAN+rVV10 single point with band energies, 2 runs (62 atoms, 18 k-points): 11 s (bands at 45 k-points) and 21 s (bands at 94 k-points) on 16 vCPUs (AMD EPYC).", "Together these used 50 vCPU-minutes."]}}